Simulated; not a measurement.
{"series": "on hydroxylated bixbyite In₂O₃(111), with 3.4 bridging OH per nm²: first GaL₃ binds at O–H and loses L as HL; and in this step the grafted group loses L as HL to another O–H", "what_changes": "the ligand L", "about": "These values are gathered from the members' own records, and the series may have further members that aren't given here. A pair of members is compared in the methods that have both. The methods disagree on it if two put it in opposite orders, each by more than any stated margin, and it's otherwise too close to tell if one is within that margin. Signs are counted likewise. A percentage is null where the mean size is within the margin. Agreement between methods doesn't show that they're right.", "quantities": [{"quantity": "the reaction energy, in eV", "methods_and_checks": ["Plane-wave PAW DFT on slabs in the DFT code, with no zero-point terms. A learned potential proposed the structures, r²SCAN+rVV10 converged them, and any other method is a single point on those. This sort of step missed our check against measurements. Against 4 measured apparent activation energies, of silanes with silica's OH and of water with Al–CH₃, with zero-point terms added, r²SCAN+rVV10 was off by 0.27 eV on average (31% of their mean size), and too low in 2. On the same structures the error was 0.26 eV (30%) in HSE06-D3(BJ), 0.28 eV (33%) in rev-vdW-DF2, 0.48 eV (56%) in RPBE. Of 5 differences over 0.3 eV between those cases, r²SCAN+rVV10 had the right sign in 3, and was off by 0.45 eV (55%) on average. One reference was measured in supercritical CO₂, and one is our slope through two measured rates. No barrier of a metal precursor, or on a nitride, was checked. As a rough test of energies, one molecule's ligand exchanges in r²SCAN+rVV10 released this share of a whole cycle's measured heat, which includes the film's condensation: 72% for Al₂O₃. RPBE has no dispersion term, so can put a state that dispersion binds, as it does a large adsorbed molecule, far too high. The methods' agreement is therefore also counted without it."], "members": [{"member": "Et", "note": "Its own record lists a doubt.", "r²SCAN+rVV10": 0.45, "HSE06-D3(BJ)": 0.6, "rev-vdW-DF2": 0.25, "RPBE": -0.42}, {"member": "Me", "note": "Its own record lists a doubt. Its step draws two distant sites together, and its energies may be far lower at a closer pair.", "r²SCAN+rVV10": 0.5, "HSE06-D3(BJ)": 0.66, "rev-vdW-DF2": 0.34, "RPBE": -0.08, "ωB97M-V": 0.61}], "agreement": {"margin": 0.03, "all methods but RPBE": {"on_each_member's_sign": {"agree": 2, "disagree": 0}, "on_each_pair's_order": {"agree": 1, "disagree": 0}}, "all methods": {"on_each_member's_sign": {"agree": 0, "disagree": 2}, "on_each_pair's_order": {"agree": 1, "disagree": 0}}, "HSE06-D3(BJ) against r²SCAN+rVV10": {"on_each_member's_sign": {"agree": 2, "disagree": 0}, "on_each_pair's_order": {"agree": 1, "disagree": 0}, "mean_difference": 0.155, "mean_absolute_difference_as_percent_of_the_mean_size": 32.6, "mean_absolute_difference_in_changes_between_members_as_percent_of_their_mean_size": 20.0}, "rev-vdW-DF2 against r²SCAN+rVV10": {"on_each_member's_sign": {"agree": 2, "disagree": 0}, "on_each_pair's_order": {"agree": 1, "disagree": 0}, "mean_difference": -0.18, "mean_absolute_difference_as_percent_of_the_mean_size": 37.9, "mean_absolute_difference_in_changes_between_members_as_percent_of_their_mean_size": 80.0}, "RPBE against r²SCAN+rVV10": {"on_each_member's_sign": {"agree": 0, "disagree": 2}, "on_each_pair's_order": {"agree": 1, "disagree": 0}, "mean_difference": -0.725, "mean_absolute_difference_as_percent_of_the_mean_size": 152.6, "mean_absolute_difference_in_changes_between_members_as_percent_of_their_mean_size": 580.0}}}]}